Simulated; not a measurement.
{"formula": "BaNiSc2S4", "space_group": "Cmcm", "property": "orbital make-up of the electronic states", "method": {"name": "r²SCAN, with Löwdin's projections of the states", "program": "our DFT code", "known_error": "In our tests on 61 crystals, our DFT code and VASP agreed within 0.05 eV on a centre and 1 point on a share nine times in ten, but another choice of orbitals often changes a share by 10 to 60% of itself, and typically moves a centre by 0.1 eV, or by 0.3 for an early metal's d and 0.7 for a metal's p."}, "notes": ["Our DFT code projects the states on free atoms' orbitals, made orthogonal by Löwdin's method, and our own script averages over energy, so counts and shares are approximate.", "A shell's centre is the mean energy of the middle 80% of its filled states, over all its element's atoms, and its marks are the means around their 10% and 90% points. Its count includes its share of the bonds, so a formally empty shell has one too.", "Energies are from the valence-band top, and states are counted down to −12 eV, or −17 for Ba 5p, Sc 3d and S 3p. A shell may have gaps between its marks, so its centre is a mean and needn't be a level. Weight in a distant band can pull a mark far out, and the centre too.", "The shares of the highest filled and the lowest empty state are means over any states that are degenerate with them. Those within 0.3 eV can differ, since a flatter band nearby can outweigh that state.", "The rest of the states lies in shells that aren't named, such as most elements' outer s, or in no orbital, as between the atoms. Most metals' empty p shells aren't projected on, so their neighbours' counts and shares take in part of that weight.", "The empty d shell of Ba is projected on for the shares, and not for the counts.", "The d shells of Ba and Sc are wide enough to take in part of the neighbours' states, so their weight in the filled states can be too high.", "These states are calculated without spin–orbit coupling, which would split Ba 5p."], "caution": "The crystal's structure or ground state is in some doubt; see the notes after the results.", "structure": {"cell": {"a": 3.816, "b": 12.977, "c": 12.98}, "sites": [["Ba", "4c", 0, 0.1059, 0.25], ["Ni", "4c", 0, 0.8375, 0.25], ["Sc", "8f", 0, 0.3639, 0.0664], ["S", "4a", 0, 0, 0], ["S", "4c", 0, 0.4277, 0.25], ["S", "8f", 0, 0.2629, 0.6093]], "relaxed_in": "r²SCAN", "starting_structure": "a calculated one from the Alexandria database"}, "values": {"filled_shells": {"Ba 5p": {"electrons_per_atom": 6.0, "centre_eV": -13.57, "lower_mark_eV": -15.0, "upper_mark_eV": -12.4}, "Ni 3d": {"electrons_per_atom": 8.9, "centre_eV": -1.54, "lower_mark_eV": -4.4, "upper_mark_eV": -0.6}, "Sc 3d": {"electrons_per_atom": 1.7, "centre_eV": null, "lower_mark_eV": null, "upper_mark_eV": -0.9}, "S 3p": {"electrons_per_atom": 5.0, "centre_eV": -4.41, "lower_mark_eV": -5.9, "upper_mark_eV": -2.5}}, "shares_within_0.3_eV_of_the_valence_band_top_percent": {"Ni 3d": 62, "S 3p": 23, "Sc 3d": 9, "Ba 5d": 2, "the rest": 3}, "shares_within_0.3_eV_of_the_conduction_band_bottom_percent": {"Sc 3d": 66, "Ni 3d": 14, "S 3p": 9, "Ba 5d": 5, "the rest": 6}, "shares_of_the_highest_filled_state_percent": {"Ni 3d": 60, "S 3p": 29, "Sc 3d": 6, "Ba 5d": 3, "the rest": 2}, "shares_of_the_lowest_empty_state_percent": {"Sc 3d": 73, "S 3p": 8, "Ni 3d": 8, "Ba 5d": 2, "the rest": 9}}, "ground_state": {"method": "r²SCAN", "program": "our DFT code", "energy_above_hull_meV_per_atom": 65, "magnetic_order": "none"}, "notes_on_the_results": {"notes": ["Part of Sc 3d lies far down, among the s bands, which pull its lower mark down to −10.1 eV, and can pull its centre too, which comes out at −3.90 eV, so neither is given as a value.", "The highest energy at which Ba 5p holds most of the states is −12.71 eV, and the next band begins 6.00 eV above that.", "The remaining notes are on the crystal's structure and ground state.", "In r²SCAN, a gap as narrow as this crystal's is often half the real one, or less."]}, "run_times": {"this_property": ["Our DFT code, r²SCAN single point with density of states, 2 runs (16 atoms, 192 k-points, 1,125-point k-mesh for the density of states): 40 to 51 s each on 16 vCPUs (AMD EPYC).", "Of these, the runs added for the analysis of the shells (methods run: r²SCAN) used 11 vCPU-minutes.", "Of these, the runs added for the analysis of the band edges (methods run: r²SCAN) used 14 vCPU-minutes.", "A calculation may also rest on runs that weren't added for it."]}}